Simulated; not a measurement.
{"formula": "Ba3P14", "space_group": "P2_1/c", "property": "Seebeck coefficient against doping and temperature", "of": {"carriers": "holes"}, "method": {"name": "Boltzmann equation at a constant relaxation time, on r²SCAN's bands with spin–orbit coupling", "program": "The DFT code and BoltzTraP2 26.3.1", "known_error": "In our only tests with gaps over 1 eV in r²SCAN, on three oxides and TiCoSb, whose gaps reach 2.2 eV, it fell short of all 14 measured coefficients, typically by a third. Our checks add no k-points between the lines that a note describes, so a value can occasionally be off by several times what they show, above all where many bands cross near an edge, as in a supercell."}, "notes": ["Each mass is that of one parabolic band with as many holes and the same conductivity or Seebeck coefficient.", "The values without an axis are for grains of all orientations side by side. In so low a symmetry the axes are the conductivity's principal ones, which are found anew at each doping and temperature.", "While one sign of carrier conducts, the coefficient depends on how the relaxation time changes with energy, and not on its length. The second set of values has scattering in proportion to the density of states, which in doped crystals missed measurements by more, nearly always falling short, and sometimes had the wrong sign.", "The highest power factor is sought among the dopings of 10¹⁷ to 10²¹ per cm³ that give the coefficient the carriers' own sign, and leave the Fermi level within 0.5 eV of the gap.", "Doping only moves the Fermi level in the static crystal's bands, which is crude at 10²¹ per cm³. Phonon drag and polarons are left out, and whether the crystal can be so doped or so heated isn't calculated.", "The remaining notes are on the crystal's structure and ground state.", "The gap in r²SCAN is typically 20 to 30% too narrow, by our tests."], "structure": {"cell": {"a": 6.563, "b": 13.136, "c": 12.097, "beta": 122.28}, "sites": [["Ba", "2a", 0, 0, 0], ["Ba", "4e", 0.1783, 0.1518, 0.3841], ["P", "4e", 0.0534, 0.1512, 0.6494], ["P", "4e", 0.263, 0.2247, 0.1431], ["P", "4e", 0.2807, 0.011, 0.686], ["P", "4e", 0.296, 0.0864, 0.8557], ["P", "4e", 0.3732, 0.7141, 0.7258], ["P", "4e", 0.3884, 0.6815, 0.5525], ["P", "4e", 0.4083, 0.5632, 0.8142]], "relaxed_in": "r²SCAN", "starting_structure": "a measured one from the Crystallography Open Database"}, "values": {"net_doping_per_cm3": [1e+18, 1e+19, 1e+20, 1e+21], "seebeck_coefficient_microvolt_per_K": {"300 K": [623, 425, 237, 80], "600 K": [716, 518, 321, 135], "900 K": [762, 564, 366, 173]}, "seebeck_coefficient_with_scattering_by_density_of_states_microvolt_per_K": {"300 K": [539, 342, 153, 27], "600 K": [650, 452, 256, 84], "900 K": [711, 513, 316, 132]}, "seebeck_coefficient_by_axis_microvolt_per_K": {"best conducting": {"300 K": [608, 411, 223, 69], "600 K": [701, 503, 306, 120], "900 K": [747, 549, 351, 160]}, "second": {"300 K": [628, 430, 237, 69], "600 K": [715, 517, 320, 134], "900 K": [763, 564, 367, null]}, "third": {"300 K": [670, 472, 285, null], "600 K": [null, null, null, null], "900 K": [null, null, null, null]}}, "conductivity_over_relaxation_time_1e18_per_ohm_m_s": {"300 K": [0.013, 0.13, 1.2, 7.7], "600 K": [0.0074, 0.074, 0.72, 5.6], "900 K": [0.0052, 0.052, 0.51, 4.3]}, "conductivity_over_relaxation_time_by_axis_1e18_per_ohm_m_s": {"best conducting": {"300 K": [0.023, 0.22, 2.0, 11], "600 K": [0.011, 0.11, 1.1, 7.7], "900 K": [0.0072, 0.072, 0.71, 5.8]}, "second": {"300 K": [0.012, 0.12, 1.1, 6.6], "600 K": [0.0066, 0.065, 0.63, 4.8], "900 K": [0.0046, 0.046, 0.45, 3.8]}, "third": {"300 K": [0.0058, 0.058, 0.56, null], "600 K": [null, null, null, null], "900 K": [null, null, null, null]}}, "undoped_seebeck_coefficient_microvolt_per_K": {"900 K": -592}, "undoped_seebeck_coefficient_with_scattering_by_density_of_states_microvolt_per_K": {"900 K": -775}, "undoped_seebeck_coefficient_by_axis_microvolt_per_K": {"best conducting": {"900 K": -671}, "second": {"900 K": -521}, "third": {"900 K": null}}, "undoped_conductivity_over_relaxation_time_1e18_per_ohm_m_s": {"900 K": 4e-05}, "undoped_conductivity_over_relaxation_time_by_axis_1e18_per_ohm_m_s": {"best conducting": {"900 K": 5.9e-05}, "second": {"900 K": 3.5e-05}, "third": {"900 K": null}}, "undoped_carriers_of_each_sign_per_cm3": {"900 K": 2000000000000000.0}, "fermi_level_below_the_valence_band_top_eV": {"300 K": [-0.13, -0.07, 0.0, 0.08], "600 K": [-0.33, -0.21, -0.09, 0.05], "900 K": [-0.55, -0.37, -0.19, 0.01]}, "conductivity_mass_in_electron_masses": {"300 K": [2.1, 2.1, 2.3, 3.7], "600 K": [3.8, 3.8, 3.9, 5.1], "900 K": [5.4, 5.4, 5.5, 6.5]}, "seebeck_mass_in_electron_masses": {"300 K": [2.7, 2.7, 2.8, 2.8], "600 K": [2.8, 2.8, 2.8, 2.6], "900 K": [2.7, 2.7, 2.7, 2.5]}, "highest_power_factor_over_relaxation_time_1e10_W_per_m_K2_s": {"300 K": 7.9, "600 K": 11, "900 K": 13}, "doping_at_that_power_factor_per_cm3": {"300 K": 3e+20, "600 K": 5e+20, "900 K": 8e+20}, "seebeck_coefficient_at_that_power_factor_microvolt_per_K": {"300 K": 165, "600 K": 185, "900 K": 189}, "gap_of_these_bands_eV": 2.0}, "ground_state": {"method": "r²SCAN", "program": "dft", "energy_above_hull_meV_per_atom": 0, "magnetic_order": "none"}, "notes_on_the_results": {"notes": ["The bands have a gap of 2.00 eV, against a gap of 2.00 eV without spin–orbit coupling.", "The sums count the calculated bands' states within 1.2 eV of the band edges, with BoltzTraP2's limit on the Fermi function's argument (fd._FD_XMAX) set to 60. For the second set, our script finds the mean squared velocity at each energy in bins of 0.005 meV, on up to eight randomly shifted k-meshes.", "BoltzTraP2 interpolated the bands from 294 k-points that symmetry leaves distinct, and misses further points near the edges by about 5 meV. The crystal's lattice planes lie up to 13.1 Å apart, so each k-point near a band edge was put on a line of 12 across the zone, at right angles to those planes. As a check, the sums were repeated with lines of half as many, and with a Fourier series that is smoother from one line to the next, each time with other random shifts. That changes the given tables of Seebeck coefficients and conductivities by 5% or less, with a coefficient's size taken as at least 86 μV/K and at most 500. Any that it changes by over 5%, or doesn't give, is null, as is an axis's coefficient wherever its conductivity is. So is any mass or power factor that rests on one, or itself changes by over 10%, or whose best doping isn't settled.", "The undoped values hang on the gap, and the coefficient above all on the assumption that electrons and holes have the same relaxation time. At 900 K they hold only for a perfect crystal, since a real one's defects can outnumber so few carriers. At 300 and 600 K so few carriers cross the gap that they aren't given."]}, "run_times": {"this_property": ["r²SCAN+SOC single point with band energies, 3 runs (34 atoms, 12 k-points): from 56 s (bands at 20 k-points) to 2.6 min (bands at 103 k-points) on 16 vCPUs (AMD EPYC), summing to 5.3 min.", "r²SCAN+SOC single point with band energies (34 atoms, 12 k-points, bands at 155 k-points): 8.2 min on 16 vCPUs (Intel Xeon).", "BoltzTraP2, band interpolation and Boltzmann transport, 3 runs (34 atoms, 32 bands): from 17 s to 39 s (both of those: 294 irreducible k-points) on 4 vCPUs (AMD EPYC), summing to 94 s.", "Together these used 3.7 vCPU-hours."]}}